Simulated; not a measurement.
{"material": "amorphous Zr₆₇W₂₈Ir₅", "nominal_atomic_percent": {"Ir": 5.0, "W": 28.0, "Zr": 67.0}, "how_its_cells_were_made": "The learned potential PET-MAD-S 1.6 cooled 6 melts of about 100 atoms (starting temperature 2300 to 2700 K) at 19 to 54 K/ps, with its pressure corrected to DFT's, to 45% of their starting temperature, and then to 300 K in a few ps. VASP, in r²SCAN at one k-point, without spin, then relaxed each glass's atoms and volume at 0 K. So fast a quench leaves more disorder than a real glass has, and the composition may really crystallise or unmix.", "cell": "Number 2 of 6. One cell's values scatter about the glass's.", "atoms_in_the_cell": {"Ir": 6, "W": 28, "Zr": 68}, "structure": {"method": "A learned potential's quench, relaxed in r²SCAN by VASP.", "cubic_cell_side_angstrom": 12.822, "positions_angstrom": {"Ir": [[2.31, 11.32, 10.7], [11.43, 3.34, 5.11], [4.57, 8.35, 7.96], [8.58, 8.99, 5.64], [9.51, 10.62, 11.3], [5.71, 2.34, 10.03]], "W": [[6.28, 7.3, 12.17], [5.08, 6.38, 4.42], [0.63, 7.11, 6.78], [11.77, 12.08, 7.43], [2.18, 9.31, 12.24], [0.61, 7.33, 11.6], [7.88, 8.54, 10.49], [12.7, 9.61, 7.18], [4.17, 1.12, 7.74], [5.65, 3.29, 1.72], [10.6, 8.06, 10.98], [11.98, 7.61, 8.93], [1.24, 0.26, 3.35], [9.74, 1.61, 0.65], [6.9, 0.56, 8.37], [0.66, 11.45, 5.35], [11.12, 6.76, 0.55], [0.42, 3.25, 9.42], [7.37, 11.04, 9.6], [11.1, 12.8, 12.03], [7.06, 8.88, 8.0], [1.16, 5.79, 9.12], [11.89, 5.26, 11.11], [10.64, 4.1, 0.53], [12.75, 2.44, 12.07], [4.66, 9.0, 0.51], [7.97, 11.38, 6.92], [10.76, 10.55, 5.45]], "Zr": [[9.34, 2.71, 3.24], [0.08, 8.81, 4.36], [7.11, 0.85, 2.05], [1.02, 2.96, 3.93], [6.1, 0.55, 5.43], [7.69, 3.32, 12.55], [2.6, 1.5, 10.66], [4.95, 9.38, 10.43], [11.26, 2.16, 7.59], [10.17, 8.66, 3.02], [12.79, 0.47, 9.81], [3.43, 4.58, 2.82], [7.93, 0.57, 11.4], [9.01, 6.65, 8.47], [12.37, 10.37, 10.17], [3.77, 11.68, 0.33], [11.84, 11.3, 2.74], [9.17, 4.4, 5.93], [6.26, 3.15, 7.2], [0.88, 12.37, 0.02], [0.71, 7.84, 1.72], [3.74, 8.32, 3.08], [3.75, 3.11, 5.6], [8.78, 8.44, 0.38], [6.72, 10.79, 12.53], [6.52, 6.25, 6.61], [11.34, 5.48, 3.36], [1.3, 1.29, 6.83], [2.05, 11.58, 8.1], [5.31, 11.26, 3.08], [3.53, 6.76, 10.43], [5.08, 11.13, 7.6], [9.89, 9.64, 8.38], [3.31, 12.25, 5.32], [8.46, 11.52, 4.06], [5.87, 6.21, 1.85], [3.98, 1.2, 2.96], [8.15, 6.76, 4.23], [9.26, 11.53, 1.08], [0.49, 4.85, 1.15], [9.77, 12.68, 9.25], [5.07, 1.46, 12.69], [10.74, 7.42, 6.04], [5.03, 4.42, 11.87], [10.43, 2.74, 10.69], [11.47, 0.65, 4.82], [2.01, 10.63, 2.56], [11.25, 4.94, 8.18], [6.55, 3.85, 4.21], [8.82, 1.17, 6.19], [6.88, 8.98, 2.49], [1.97, 4.47, 11.49], [12.12, 1.72, 1.86], [2.7, 9.22, 5.96], [2.3, 2.39, 0.94], [0.98, 4.26, 6.66], [3.42, 6.24, 6.96], [3.51, 3.81, 8.81], [6.25, 6.07, 9.52], [8.12, 3.33, 9.21], [11.79, 9.69, 0.24], [5.93, 9.22, 5.34], [1.99, 8.7, 9.05], [8.87, 5.81, 11.43], [4.88, 12.42, 10.28], [1.59, 6.21, 4.3], [3.15, 6.6, 0.49], [8.62, 5.5, 1.72]]}}, "density": {"method": "The volume that VASP's r²SCAN gave after the learned potential's quench.", "known_error": "Against 31 measured amorphous metals it was 3% high on average, and its root-mean-square error in a change was 9%.", "g_per_cm3": 9.85}, "resistivity": {"method": "Calculated by the Kubo–Greenwood formula, in r²SCAN without spin, by our plane-wave PAW DFT code, at 500 eV on a shifted 3×3×3 mesh. The formula's delta function is broadened to a half-width of 0.1 eV at 1/e of its height. The conductivity is averaged over the axes. The structure is VASP's relaxed one, with no thermal motion, so the temperature enters only by the Fermi function. Spin–orbit coupling, localisation beyond the cell, and a real sample's impurities, voids and surfaces are left out.", "known_error": "It narrowly missed our bar on 93 measured amorphous metals with under 40% of Mn, Fe and Co. It was about 10% low on average, and the root-mean-square error of the logarithm was 26% (32% among films), against 53% for one constant. By a split made afterwards, the 71 that are based on transition metals give 21% against 28%, with 83% of clearly different pairs in the right order, where our bar is 85%. All ten that measure over 300 µΩ cm came out at 0.4 to 0.7 of that. Only one of the 93 held nitrogen, and none was a boride or phosphide of an early transition metal.", "at_300_k_microohm_cm": 155.0, "at_other_broadenings_microohm_cm": {"0.05 eV": 154.0, "0.2 eV": 148.0, "0.4 eV": 140.0}, "notes_on_the_results": {"cautions": ["Among the checked alloys that were calculated at 100 to 200 µΩ cm, one constant did as well as this method (22%), so a small difference from another such alloy may not be real."]}}, "density_of_states": {"method": "Our sums over the same levels, in r²SCAN without spin, by our plane-wave PAW DFT code, each broadened by exp(−x²/s²) with s = 0.15 eV, and counting both spins.", "known_error": "It wasn't checked against measurements. A measured Sommerfeld coefficient is larger than the bare one, by the electrons' coupling to vibrations and spins.", "at_the_fermi_level_per_ev_and_atom": 0.95}, "run_times": ["r²SCAN ground state and Kubo–Greenwood sums in our DFT code (102 atoms): 431 s on 16 vCPUs (AMD EPYC)."]}